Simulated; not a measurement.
{"formula": "Pd5SnTe", "space_group": "P4/mmm", "property": "orbital make-up of the electronic states", "method": {"name": "r²SCAN, with Löwdin's projections of the states", "program": "our DFT code", "known_error": "In our tests on 61 crystals, our DFT code and VASP agreed within 0.05 eV on a centre and 1 point on a share nine times in ten, but another choice of orbitals often changes a share by 10 to 60% of itself, and typically moves a centre by 0.1 eV, or by 0.3 for an early metal's d and 0.7 for a metal's p."}, "notes": ["Our DFT code projects the states on free atoms' orbitals, made orthogonal by Löwdin's method, and our own script averages over energy, so counts and shares are approximate.", "A shell's centre is the mean energy of the middle 80% of its filled states, over all its element's atoms, and its marks are the means around their 10% and 90% points. Its count includes its share of the bonds, so a formally empty shell has one too.", "Energies are from the Fermi level, and states are counted down to −12 eV, or −17 for Sn 5s, Sn 5p, Te 5s and Te 5p. A shell may have gaps between its marks, so its centre is a mean and needn't be a level. Weight in a distant band can pull a mark far out, and the centre too.", "Densities of states are of both spins, and are converged to about 5%, except beside narrow peaks and in dips. Those at the Fermi level are averaged over about 0.1 eV, so beside a steep edge they take in its tail.", "The rest of the states lies in shells that aren't named, such as most elements' outer s, or in no orbital, as between the atoms. Most metals' empty p shells aren't projected on, so their neighbours' counts and shares take in part of that weight.", "These states are calculated without spin–orbit coupling, which would split Sn 5p and Te 5p."], "structure": {"cell": {"a": 4.157, "c": 7.162}, "sites": [["Pd", "1a", 0, 0, 0], ["Pd", "4i", 0, 0.5, 0.2625], ["Sn", "1c", 0.5, 0.5, 0], ["Te", "1b", 0, 0, 0.5]], "relaxed_in": "r²SCAN", "starting_structure": "a calculated one from the Alexandria database"}, "values": {"filled_shells": {"Pd 4d": {"electrons_per_atom": 9.3, "centre_eV": -3.13, "lower_mark_eV": -5.1, "upper_mark_eV": -1.5}, "Sn 5s": {"electrons_per_atom": 1.4, "centre_eV": -8.28, "lower_mark_eV": -9.6, "upper_mark_eV": -2.0}, "Sn 5p": {"electrons_per_atom": 2.6, "centre_eV": -4.21, "lower_mark_eV": -6.0, "upper_mark_eV": -0.8}, "Te 5s": {"electrons_per_atom": 1.7, "centre_eV": -13.01, "lower_mark_eV": -13.5, "upper_mark_eV": -6.9}, "Te 5p": {"electrons_per_atom": 4.1, "centre_eV": -5.0, "lower_mark_eV": -6.6, "upper_mark_eV": -1.1}}, "states_at_the_fermi_level_per_eV_per_atom": 0.63, "mean_states_per_eV_per_atom_in_ranges_from_the_fermi_level": {"−1.5 to 0 eV": 0.54, "−0.3 to 0 eV": 0.63, "0 to 0.3 eV": 0.54, "0 to 1.5 eV": 0.42}, "shares_at_the_fermi_level_percent": {"Pd 4d": 54, "Sn 5p": 17, "Te 5p": 14, "Te 5s": 3, "Sn 5s": 1, "the rest": 11}, "states_at_the_fermi_level_per_eV_per_atom_of_its_element": {"Pd 4d": 0.47, "Sn 5s": 0.061, "Sn 5p": 0.75, "Te 5s": 0.13, "Te 5p": 0.6}}, "ground_state": {"method": "r²SCAN", "program": "our DFT code", "energy_above_hull_meV_per_atom": 38, "magnetic_order": "none"}, "notes_on_the_results": {"notes": ["Within 1.5 eV of the Fermi level the density of states, per eV and atom and averaged over about 0.1 eV, is highest (1.38) at the lower end of that range. Within 1.5 eV of the Fermi level it is lowest (0.16) at −0.80 eV."]}, "run_times": {"this_property": ["Our DFT code, r²SCAN single point with density of states (7 atoms, 405 k-points, 2,304-point k-mesh for the density of states): 36 s on 4 vCPUs (AMD EPYC)."]}}